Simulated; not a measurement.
{"material": "amorphous As₃₄In₉Se₅₇", "family": "infrared chalcogenide glasses", "design": {"base": "Se", "second": "As", "second_percent": 34, "third": "In", "third_percent": 9, "fourth": null, "fourth_percent": 0}, "nominal_atomic_percent": {"As": 34.0, "In": 9.0, "Se": 57.0}, "method": "One cell of this glass, which learned potentials quenched from the melt and DFT then relaxed. One cell's values scatter about the glass's. The melts were cooled under a load, which was chosen to bring six trial glasses near their measured densities. So fast a quench leaves more disorder than a real glass has, and the composition may really crystallise or unmix. VASP then calculated the cells in r²SCAN+rVV10 at one k-point, without spin. A cell counts as relaxed if no force is over 0.15 eV/Å. A learned potential proposes how the ions follow a strain or a field, and directions in which it slides are pinned. That can leave one cell's modulus a fifth too high. The moduli are Voigt's averages, an upper bound. Neighbours are counted within 0.4 Å of the sum of their covalent radii but not across four-membered rings, and their means are over the atoms. The mean bond length averages each kind of bond's median. The formation energy is from the elements' crystals and molecules, whose runs had their own cutoff and k-meshes, with no correction. The electrons' responses are plain r²SCAN's. The spectrum is of independent electrons on a finer mesh, with the empty bands raised by HSE06's shift. Tauc's line is fitted where α is 100,000 to 400,000 per cm. The index is at 1550 nm, from that spectrum alone. The index leaves out the defects' absorption, below the Tauc gap or under 0.25 eV in r²SCAN. A nearly gapless cell's index can be a fifth from the others'.", "check_against_measurements": {"summary": "Against measurements on chalcogenide films and glasses, this method's mean error, and its root-mean-square error in a change, were: density 3% low and 4% (32 cases, and 1 with no value); Young's modulus 14% low and 20% (32 cases); index 7% high and 11% (18 cases); dielectric constant κ 4% high and 24% (8 cases, and 2 with no value); Tauc gap 22% low and 29% (27 cases). Over amorphous materials of all sorts, they were 1% high and 2% for 50 bond lengths, and 1% high and 13% for 53 coordination numbers. Between like materials the Tauc gap did no better than predicting no change. There were too few cases to judge dielectric constant κ. No formation energy or thermal conductivity was compared.", "properties": {"density": {"bar": "met", "least_change_taken_as_resolved": "10%"}, "Young's modulus": {"bar": "missed, with an error in a change of 20%, against a bar of 13% and 44% for predicting no change", "least_change_taken_as_resolved": "22%"}, "refractive index": {"bar": "missed, with an error in a change of 11%, against a bar of 3.5% and 22% for predicting no change", "least_change_taken_as_resolved": "13%"}, "mean bond length": {"bar": "missed, with an error in a change of 2.7% among films, against a bar of 2% and 22% for predicting no change", "least_change_taken_as_resolved": "4%"}, "mean coordination number": {"bar": "missed, with an error in a change of 13% (15% among films), against a bar of 10% and 69% for predicting no change", "least_change_taken_as_resolved": "17%"}}, "failed": {"Tauc gap, between like materials": "an error in a change of 29%, against a bar of 9% and 24% for predicting no change"}}, "atoms_in_the_cell": {"As": 33, "In": 9, "Se": 56}, "density_g_per_cm3": 4.68, "youngs_modulus_gpa": 17.802, "mean_coordination": 2.735, "mean_bond_length_angstrom": 2.514, "formation_energy_ev_per_atom": -0.152, "static_dielectric_constant": 15.531, "refractive_index": 2.918, "tauc_gap_ev": 1.483, "bulk_modulus_gpa": 14.865, "shear_modulus_gpa": 6.845, "electronic_dielectric_constant": 7.996, "hse06_gap_between_levels_at_gamma_ev": 1.551, "failures": [], "structure_from_the_learned_potential": {"cubic_cell_side_angstrom": 14.107, "positions_angstrom": {"As": [[1.402, 13.302, 2.791], [1.108, 3.18, 13.747], [0.644, 8.809, 6.994], [8.688, 8.161, 9.893], [8.105, 3.412, 10.024], [6.418, 5.374, 6.245], [13.905, 6.922, 5.582], [10.405, 6.384, 9.601], [13.592, 1.698, 7.934], [0.678, 3.673, 4.531], [12.678, 10.327, 12.737], [1.4, 0.237, 5.17], [11.349, 0.558, 10.642], [10.411, 6.5, 2.525], [11.188, 9.69, 7.784], [9.945, 9.082, 4.64], [5.156, 7.993, 4.54], [5.688, 6.446, 9.577], [1.992, 11.424, 12.354], [3.045, 2.443, 2.165], [7.466, 0.492, 11.799], [2.963, 0.123, 8.71], [9.854, 13.845, 3.286], [11.973, 7.908, 12.827], [5.901, 8.195, 0.879], [4.123, 10.823, 2.495], [6.966, 12.758, 9.108], [9.401, 13.781, 6.857], [10.641, 13.274, 13.95], [13.407, 5.134, 11.518], [6.63, 2.33, 0.302], [5.383, 13.764, 10.769], [14.058, 13.436, 8.536]], "In": [[9.032, 2.486, 5.172], [4.484, 10.083, 10.575], [6.894, 5.041, 2.632], [3.324, 11.231, 6.081], [14.054, 5.948, 2.061], [11.843, 10.639, 2.212], [2.2, 6.47, 9.664], [4.119, 13.869, 13.769], [7.928, 5.719, 12.923]], "Se": [[11.938, 13.375, 1.924], [7.605, 0.314, 5.333], [5.525, 10.797, 4.433], [0.637, 4.841, 6.638], [4.49, 2.385, 13.345], [4.065, 5.371, 8.204], [3.061, 8.823, 6.985], [4.699, 1.573, 9.553], [13.95, 10.509, 0.641], [0.688, 1.922, 1.695], [4.371, 11.087, 13.08], [12.935, 3.898, 13.575], [2.188, 11.047, 9.982], [8.46, 5.017, 4.882], [9.228, 4.948, 1.089], [8.474, 12.559, 11.062], [10.472, 10.893, 13.536], [2.065, 5.044, 0.824], [3.698, 14.045, 2.414], [12.094, 7.721, 1.167], [6.337, 10.465, 8.858], [1.472, 4.331, 10.965], [11.759, 12.868, 9.013], [6.735, 7.748, 6.412], [4.783, 5.441, 4.448], [8.832, 5.016, 8.39], [4.302, 13.49, 6.836], [6.176, 2.435, 2.618], [9.222, 10.39, 6.613], [5.567, 5.866, 0.346], [1.361, 7.258, 3.826], [12.001, 4.952, 3.37], [4.192, 7.507, 11.226], [0.112, 7.209, 12.526], [13.521, 1.575, 4.87], [12.512, 13.885, 12.629], [9.562, 3.881, 11.831], [1.881, 13.806, 12.473], [10.372, 2.065, 3.028], [8.211, 8.203, 12.253], [1.862, 2.108, 7.838], [10.989, 7.269, 7.429], [7.078, 7.896, 2.989], [13.301, 1.932, 10.382], [10.097, 1.906, 7.486], [9.31, 10.437, 2.777], [10.394, 9.85, 10.063], [6.151, 4.58, 11.085], [0.179, 7.925, 9.155], [11.129, 13.202, 5.21], [0.314, 12.387, 6.361], [6.931, 13.978, 0.035], [1.976, 10.999, 3.644], [2.889, 2.69, 4.586], [3.719, 8.487, 1.858], [12.308, 9.517, 4.559]]}}, "structure_relaxed_by_dft": {"cubic_cell_side_angstrom": 14.117, "positions_angstrom": {"As": [[1.412, 13.414, 2.698], [1.143, 3.205, 13.824], [0.494, 8.826, 7.096], [8.687, 8.143, 9.897], [7.971, 3.426, 10.088], [6.354, 5.329, 6.212], [13.822, 6.949, 5.611], [10.36, 6.326, 9.587], [13.632, 1.826, 7.886], [0.78, 3.744, 4.542], [12.708, 10.275, 12.761], [1.476, 0.288, 5.111], [11.479, 0.504, 10.625], [10.422, 6.398, 2.602], [11.136, 9.667, 7.76], [9.88, 9.108, 4.634], [5.179, 8.029, 4.577], [5.64, 6.554, 9.578], [1.727, 11.773, 12.193], [3.146, 2.429, 2.167], [7.558, 0.354, 11.906], [2.998, 0.224, 8.81], [9.78, 13.754, 3.246], [11.95, 7.859, 12.812], [5.874, 8.197, 0.925], [4.166, 10.796, 2.614], [7.099, 12.657, 9.068], [9.578, 13.709, 6.811], [10.756, 13.283, 13.945], [13.461, 5.086, 11.538], [6.951, 2.065, 0.512], [5.539, 13.75, 10.686], [0.019, 13.559, 8.425]], "In": [[9.021, 2.421, 5.061], [4.358, 10.176, 10.601], [6.88, 5.02, 2.633], [3.023, 11.33, 6.195], [14.053, 6.082, 2.106], [11.868, 10.621, 2.215], [2.136, 6.476, 9.697], [4.182, 13.898, 13.726], [7.87, 5.775, 12.925]], "Se": [[11.998, 13.351, 1.918], [7.75, 0.105, 5.251], [5.434, 10.766, 4.64], [0.79, 4.947, 6.632], [4.969, 2.334, 13.324], [4.01, 5.458, 8.202], [2.898, 8.875, 7.036], [4.836, 1.61, 9.568], [14.002, 10.436, 0.64], [0.723, 1.954, 1.788], [3.927, 11.124, 13.118], [12.964, 3.818, 13.577], [2.08, 11.128, 9.885], [8.445, 4.98, 4.884], [9.191, 4.945, 1.09], [8.615, 12.506, 11.014], [10.507, 10.889, 13.561], [2.042, 5.107, 0.905], [3.759, 14.056, 2.35], [11.982, 7.718, 1.182], [6.288, 10.414, 8.916], [1.541, 4.304, 11.027], [11.884, 12.853, 8.958], [6.723, 7.696, 6.469], [4.751, 5.472, 4.393], [8.69, 5.005, 8.416], [4.268, 13.485, 6.923], [6.158, 2.404, 2.738], [9.162, 10.432, 6.619], [5.563, 5.873, 0.343], [1.259, 7.461, 3.878], [12.082, 4.847, 3.32], [4.124, 7.571, 11.235], [0.102, 7.173, 12.595], [13.598, 1.663, 4.918], [12.641, 13.825, 12.612], [9.47, 3.911, 11.858], [2.026, 0.049, 12.313], [10.136, 1.981, 2.772], [8.225, 8.256, 12.272], [1.918, 2.204, 7.836], [10.905, 7.243, 7.4], [7.113, 7.879, 3.014], [13.416, 1.894, 10.369], [10.16, 1.886, 7.366], [9.303, 10.46, 2.764], [10.411, 9.825, 10.043], [6.055, 4.667, 11.107], [0.073, 7.893, 9.26], [11.241, 13.24, 5.075], [0.301, 12.413, 6.262], [6.958, 13.715, 0.123], [1.961, 11.053, 3.594], [2.985, 2.669, 4.574], [3.717, 8.422, 1.999], [12.269, 9.511, 4.582]]}}, "run_times": ["melt and quench on a learned NEP in LAMMPS, and an anneal on PET-MAD-S 1.6, 6 runs (98 to 102 atoms): 1,090 to 1,362 s each on 4 vCPUs (AMD EPYC).", "r²SCAN+rVV10 relaxation in VASP, 6 runs (98 to 102 atoms): 430 to 2,048 s each on 16 vCPUs (AMD EPYC, Intel Xeon).", "r²SCAN response to a field in VASP, 3 runs (98 to 102 atoms): 1,438 to 2,798 s each on 16 vCPUs (AMD EPYC, Intel Xeon).", "r²SCAN+rVV10 force constants in VASP, 3 runs (98 to 102 atoms): 467 to 690 s each on 16 vCPUs (AMD EPYC, Intel Xeon).", "r²SCAN+rVV10 elastic constants in VASP, 6 runs (98 to 102 atoms): 616 to 1,414 s each on 16 vCPUs (AMD EPYC, Intel Xeon).", "HSE06 levels in VASP, 4 runs (98 to 102 atoms): 155 to 386 s each on 16 vCPUs (AMD EPYC, Intel Xeon).", "r²SCAN optical spectrum in VASP, 4 runs (98 to 102 atoms): 384 to 873 s each on 16 vCPUs (AMD EPYC, Intel Xeon).", "r²SCAN response to a field in VASP, with no result: 88 s on 16 vCPUs (AMD EPYC)."]}